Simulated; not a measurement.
{"formula": "Ba2MgReN4", "space_group": "P2_1/m", "property": "band gap", "method": {"name": "HSE06, without phonons or spin–orbit coupling, but for the values that name the coupling", "program": "dft", "known_error": "In our tests HSE06 closed several narrow gaps, of up to 0.3 eV, and an optical one of 0.75 eV. A zero can also be false where the real crystal has a lower symmetry."}, "notes": ["The calculation keeps the crystal's symmetry, so it could miss a gap that needs orbitals or charges to order, or atoms to pair."], "structure": {"cell": {"a": 6.601, "b": 6.109, "c": 7.017, "beta": 105.44}, "sites": [["Ba", "2e", 0.2085, 0.25, 0.4268], ["Ba", "2e", 0.221, 0.25, 0.9304], ["Mg", "2e", 0.6785, 0.25, 0.2957], ["Re", "2e", 0.694, 0.25, 0.7961], ["N", "2e", 0.8484, 0.25, 0.0625], ["N", "2e", 0.8533, 0.25, 0.6103], ["N", "4f", 0.4702, 0.5061, 0.2467]], "relaxed_in": "r²SCAN", "starting_structure": "a guess, made by putting other elements into another crystal's structure, and relaxing or resizing it with learned potentials"}, "values": {"band_gap_eV": 0.0, "band_gap_with_spin_orbit_eV": 0.0}, "ground_state": {"method": "r²SCAN", "program": "dft", "energy_above_hull_meV_per_atom": 30, "band_gap_eV": 0.0, "band_gap_with_spin_orbit_eV": 0.0, "magnetic_order": "none"}, "notes_on_the_results": {"notes": ["When HSE06 is made self-consistent with spin–orbit coupling, there is still no gap."]}, "run_times": {"this_property": ["HSE06 single point with band energies (16 atoms, 64 k-points, bands at 6 k-points): 20 s on 16 vCPUs (AMD EPYC).", "HSE06 single point (16 atoms, 64 k-points): 40 s on 16 vCPUs (Intel Xeon).", "r²SCAN+SOC single point with band energies (16 atoms, 96 k-points, with a search for the band edges over many further k-points): 19 s on 16 vCPUs (AMD EPYC).", "HSE06+SOC single point with band energies (16 atoms, 64 k-points, bands at 1 k-point): 4.4 min on 32 vCPUs (Intel Xeon).", "Together these used 2.7 vCPU-hours."]}}